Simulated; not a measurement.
{"formula": "La6TeO12", "space_group": "R-3", "property": "effective masses", "method": {"name": "r²SCAN without spin–orbit coupling or phonons, as the bare bands' conductivity masses, averaged over each edge's carriers at 300 K", "program": "The DFT code and BoltzTraP2 26.3.1", "known_error": "We have no test on bands as narrow as its holes', whose masses depend strongly on the functional, and whose real carriers often hop as small polarons, while in our tests the electrons' masses of 12 semiconductors were 8% off HSE06's."}, "notes": ["A carrier's mass is the harmonic mean over directions.", "The distance to the next band is the least at one k-point, among the states within 0.1 eV of the edge.", "Coordinates of k are in the reciprocal axes of the conventional cell.", "The remaining notes are on the crystal's structure and ground state.", "The gap in r²SCAN is typically 20 to 30% too narrow, by our tests."], "values": {"electron_mass_mₑ": 1.2, "electron_masses_by_direction_mₑ": {"in the ab plane": 0.98, "along c": 2.3}, "electron_density_of_states_mass_mₑ": 1.2, "effective_density_of_conduction_states_at_300_K_per_cm3": 3.3e+19, "conduction_bottom_at": "Γ", "distance_to_the_next_conduction_band_eV": 1.09, "hole_mass_mₑ": 5.6, "hole_masses_by_direction_mₑ": {"in the ab plane": 4.5, "along c": 11}, "hole_density_of_states_mass_mₑ": 15, "effective_density_of_valence_states_at_300_K_per_cm3": 1.5e+21, "valence_top_at": "zone-boundary point k = (0.5, 0.5, 0)", "distance_to_the_next_valence_band_eV": 0.0}, "structure": {"cell": {"a": 10.354, "c": 9.928}, "sites": [["La", "18f", 0.0462, 0.2537, 0.649], ["Te", "3a", 0, 0, 0], ["O", "18f", 0.0364, 0.2278, 0.4049], ["O", "18f", 0.0415, 0.176, 0.8932]], "relaxed_in": "r²SCAN", "starting_structure": "a calculated one from the Open Quantum Materials Database"}, "ground_state": {"method": "r²SCAN", "program": "dft", "energy_above_hull_meV_per_atom": 0, "magnetic_order": "none"}, "run_times": {"this_property": ["r²SCAN single point with band energies, 5 runs (19 atoms, 54 k-points): from 10 s (bands at 32 k-points) to 32 s (bands at 320 k-points) on 16 vCPUs (AMD EPYC), summing to 1.9 min.", "BoltzTraP2, band interpolation and Boltzmann transport (19 atoms, 7 bands, 481 irreducible k-points): 6 s on 4 vCPUs (AMD EPYC).", "Together these used 30 vCPU-minutes."]}}